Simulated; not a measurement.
{"formula": "CaV2O6", "space_group": "Pmn2_1", "property": "effective masses", "method": {"name": "r²SCAN without spin–orbit coupling or phonons, as the bare bands' conductivity masses, averaged over each edge's carriers at 300 K", "program": "The DFT code and BoltzTraP2 26.3.1", "known_error": "We have no test on bands as narrow as its holes', whose masses depend strongly on the functional, and whose real carriers often hop as small polarons, while in our tests the electrons' masses of 12 semiconductors were 8% off HSE06's."}, "notes": ["A carrier's mass is the harmonic mean over directions.", "The distance to the next band is the least at one k-point, among the states within 0.1 eV of the edge.", "Coordinates of k are in the reciprocal axes of the conventional cell.", "The remaining notes are on the crystal's structure and ground state.", "In our tests on thirteen oxides of pentavalent V, the gap in r²SCAN was from 13% narrower than the measured one to 30% wider, and more often wider."], "values": {"electron_mass_mₑ": 2.0, "electron_masses_by_direction_mₑ": {"along a": 0.93, "along c": 4.8, "along b": 5.3}, "electron_density_of_states_mass_mₑ": 3.3, "effective_density_of_conduction_states_at_300_K_per_cm3": 1.5e+20, "conduction_bottom_at": "zone-boundary point k = (0, 0.5, 0)", "distance_to_the_next_conduction_band_eV": 0.25, "hole_mass_mₑ": 7.0, "hole_masses_by_direction_mₑ": {"along c": 3.9, "along a": 7.3, "along b": 30}, "hole_density_of_states_mass_mₑ": 6.9, "effective_density_of_valence_states_at_300_K_per_cm3": 4.5e+20, "valence_top_at": "Γ", "distance_to_the_next_valence_band_eV": 0.19}, "structure": {"cell": {"a": 6.465, "b": 6.108, "c": 6.136}, "sites": [["Ca", "2a", 0, 0.1577, 0], ["V", "4b", 0.2493, 0.7, 0.0089], ["O", "2a", 0, 0.2473, 0.6306], ["O", "2a", 0, 0.7733, 0.1224], ["O", "4b", 0.2429, 0.1303, 0.2984], ["O", "4b", 0.242, 0.45, 0.9119]], "relaxed_in": "r²SCAN", "starting_structure": "a calculated one from the Alexandria database"}, "ground_state": {"method": "r²SCAN", "program": "dft", "energy_above_hull_meV_per_atom": 72, "magnetic_order": "none"}, "notes_on_the_results": {"notes": ["The remaining notes are on the crystal's structure and ground state.", "The crystal lies 72 meV per atom above another structure of this formula, one from the Materials Project in space group C2/m."]}, "run_times": {"this_property": ["r²SCAN single point with band energies, 3 runs (18 atoms, 36 k-points): from 11 s (bands at 2 k-points) to 27 s (bands at 45 k-points) on 4 vCPUs (AMD EPYC), summing to 56 s.", "r²SCAN single point with band energies, 4 runs (18 atoms, 36 k-points): from 17 s (bands at 249 k-points) to 23 s (bands at 320 k-points) on 16 vCPUs (AMD EPYC), summing to 84 s.", "BoltzTraP2, band interpolation and Boltzmann transport (18 atoms, 8 bands, 545 irreducible k-points): 24 s on 4 vCPUs (AMD EPYC).", "Together these used 28 vCPU-minutes."]}}